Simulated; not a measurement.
{"formula": "BaYCuTe2Se", "space_group": "Cmcm", "property": "effective masses", "method": {"name": "r²SCAN+rVV10 without spin–orbit coupling or phonons, as the bare bands' conductivity masses, averaged over each edge's carriers at 300 K", "program": "The DFT code and BoltzTraP2 26.3.1", "known_error": "In our tests against HSE06 with spin–orbit coupling, r²SCAN's mean masses were 8% off for the electrons of 12 semiconductors and 13% off for the holes of nine, which were mostly too light."}, "notes": ["A carrier's mass is the harmonic mean over directions.", "The distance to the next band is the least at one k-point, among the states within 0.1 eV of the edge.", "Spin–orbit coupling on its heavy atoms can change the masses markedly.", "Coordinates of k are in the reciprocal axes of the conventional cell.", "The remaining notes are on the crystal's structure and ground state.", "r²SCAN+rVV10 puts Cu's and Ag's filled d levels too high, so such a compound's gap is typically 0.6 to 1.1 eV too narrow, and can close.", "With spin–orbit coupling a gap in r²SCAN+rVV10 is usually too narrow, so it needn't be nearer the real one than the gap without."], "values": {"electron_mass_mₑ": 0.47, "electron_masses_by_direction_mₑ": {"along a": 0.29, "along b": 0.62, "along c": 0.78}, "electron_density_of_states_mass_mₑ": 0.51, "effective_density_of_conduction_states_at_300_K_per_cm3": 9.1e+18, "conduction_bottom_at": "zone-boundary point k = (0, 1, 0)", "distance_to_the_next_conduction_band_eV": 0.5, "hole_mass_mₑ": 0.55, "hole_masses_by_direction_mₑ": {"along a": 0.3, "along b": 0.7, "along c": 1.3}, "hole_density_of_states_mass_mₑ": 0.62, "effective_density_of_valence_states_at_300_K_per_cm3": 1.2e+19, "valence_top_at": "Γ", "distance_to_the_next_valence_band_eV": 0.02}, "structure": {"cell": {"a": 4.327, "b": 14.663, "c": 10.849}, "sites": [["Ba", "4c", 0, 0.2693, 0.25], ["Y", "4a", 0, 0, 0], ["Cu", "4c", 0, 0.5293, 0.25], ["Te", "8f", 0, 0.3595, 0.5609], ["Se", "4c", 0, 0.9383, 0.25]], "relaxed_in": "r²SCAN+rVV10", "starting_structure": "a calculated one from the Open Quantum Materials Database"}, "ground_state": {"method": "r²SCAN+rVV10", "program": "dft", "energy_above_hull_meV_per_atom": 0, "magnetic_order": "none"}, "run_times": {"this_property": ["r²SCAN+rVV10 single point with band energies, 6 runs (12 atoms, 80 k-points): from 12 s (bands at 42 k-points) to 20 s (bands at 320 k-points) on 16 vCPUs (AMD EPYC), summing to 98 s.", "BoltzTraP2, band interpolation and Boltzmann transport (12 atoms, 6 bands, 535 irreducible k-points): 16 s on 4 vCPUs (AMD EPYC).", "Together these used 27 vCPU-minutes."]}}